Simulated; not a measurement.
{"formula": "La4AlSn3", "space_group": "Pmm2", "property": "relaxed structure and formation energy", "method": {"name": "r²SCAN", "program": "dft", "known_error": "On alloys and other crystals with few anions or none in our tests, it missed measured formation enthalpies by 0.05 eV per atom and volumes by 1.5% on average. Its competing phases and elements may have used any of our builds. Put on one zero, their energies agreed within 0.13 meV per atom in nine of ten, but about one magnetic run in fifty ended in another state."}, "notes": ["A learned potential took the relaxation's first steps, and DFT finished it. No distortion of lower symmetry was looked for, except any that an order of spins or orbitals brings, so the crystal may be unstable against one.", "The values with spin–orbit coupling rest on a further run, with no atom moved and the spins started along c. All the others leave it out.", "The hull is built from a list of measured and predicted phases of these elements, in the same method. Most of those were relaxed by a learned potential and then loosely by DFT, which in a few left the potential's cell as it was.", "The states at the Fermi level are averaged over about 0.1 eV.", "A label such as La1 counts that element's sites, in the structure's order.", "The formation energy is relative to double hcp La, fcc Al and grey Sn.", "Our list of phases has no other structure of this formula, so none was compared.", "r²SCAN puts grey tin, the reference for Sn, about 0.1 eV per atom too far below white tin, the metal (against the real difference in Mehl et al., arXiv:2010.07168). So a metal's formation energy can be about 0.1 eV too high for each Sn atom, as our fit to measured intermetallics also finds, with a wide scatter. That changes its energy above the hull only where elemental Sn is a competing phase."], "caution": "Some of these results are doubtful; see the notes after them.", "structure": {"cell": {"a": 4.429, "b": 4.779, "c": 11.985}, "sites": [["La", "1a", 0, 0, 0], ["La", "1b", 0, 0.5, 0.4921], ["La", "1c", 0.5, 0, 0.7149], ["La", "1d", 0.5, 0.5, 0.2187], ["Al", "1a", 0, 0, 0.2817], ["Sn", "1b", 0, 0.5, 0.7711], ["Sn", "1c", 0.5, 0, 0.4287], ["Sn", "1d", 0.5, 0.5, 0.9392]], "relaxed_in": "r²SCAN", "before_relaxation": {"source": "a calculated one from the Alexandria database", "space_group": "Pmm2", "cell": {"a": 4.412, "b": 4.795, "c": 11.947}, "sites": [["La", "1a", 0, 0, 0], ["La", "1b", 0, 0.5, 0.4923], ["La", "1c", 0.5, 0, 0.7191], ["La", "1d", 0.5, 0.5, 0.2199], ["Al", "1a", 0, 0, 0.2809], ["Sn", "1b", 0, 0.5, 0.77], ["Sn", "1c", 0.5, 0, 0.4323], ["Sn", "1d", 0.5, 0.5, 0.9416]]}}, "values": {"formation_energy_eV_per_atom": -0.817, "energy_above_hull_meV_per_atom": 39, "cohesive_energy_eV_per_atom": 4.45, "band_gap_eV": 0.0, "states_at_fermi_level_per_eV_per_atom": 0.52, "unenhanced_sommerfeld_coefficient_mJ_per_K2_per_mol_of_atoms": 1.21, "density_g_per_cm3": 6.15, "volume_Å3_per_atom": 31.7, "magnetic_order": "antiferromagnetic", "kind_of_order_is_decided_in_this_method": true, "net_moment_μB_per_formula_unit": 0.0, "formation_energy_with_spin_orbit_eV_per_atom": -0.82, "band_gap_with_spin_orbit_eV": 0.0, "states_at_fermi_level_with_spin_orbit_per_eV_per_atom": 0.52, "dimensions_of_bonding": 3, "is_polar": true, "nearest_neighbours_Å": {"Al–Sn": 2.83, "Sn–Sn": 2.99, "La–Sn": 3.33, "La–Al": 3.34}, "neighbours": {"La1": "6 Sn (4 at 3.34 and 2 at 3.64 Å), 1 Al at 3.38 Å and 6 La (2 at 4.07 and 4 at 4.18 Å)", "La2": "5 Sn (1 at 3.34 and 4 at 3.35 Å), 2 Al at 3.47 Å and 6 La (2 at 3.96 and 4 at 4.21 Å)", "La3": "7 Sn (4 at 3.33, 1 at 3.43 and 2 at 3.60 Å) and 6 La (2 at 4.07 and 4 at 4.21 Å)", "La4": "4 Al at 3.34 Å, 3 Sn (1 at 3.35 and 2 at 3.47 Å) and 6 La (2 at 3.96 and 4 at 4.18 Å)", "Al": "2 Sn at 2.83 Å (103° apart) and 7 La (4 at 3.34, 1 at 3.38 and 2 at 3.47 Å)", "Sn1 and Sn3": "2 Sn at 2.99 Å (95° apart) and 7 La at 3.33 to 3.64 Å", "Sn2": "2 Al at 2.83 Å (103° apart) and 7 La (4 at 3.35, 1 at 3.43 and 2 at 3.47 Å)"}, "lowest_mixture_of_other_formulas": [{"formula": "La5Sn4", "space_group": "Pnma", "share_of_atoms": 0.562, "formation_energy_eV_per_atom": -0.928, "structure_is_from": "the Materials Project"}, {"formula": "La3Al2Sn2", "space_group": "Immm", "share_of_atoms": 0.438, "formation_energy_eV_per_atom": -0.762, "structure_is_from": "Alexandria"}], "energy_above_that_mixture_meV_per_atom": 39}, "notes_on_the_results": {"notes": ["DFT often gives a metal weak moments that the real one lacks, so this one's may not be real."]}, "run_times": {"relaxation_and_ground_state": ["The learned potential PET-MAD, first guess at the structure, which DFT may not use (8 atoms): 13 s on 4 vCPUs (AMD EPYC).", "r²SCAN single point, 8 runs (8 atoms): from 19 s (192 k-points, light settings) to 61 s (192 k-points, spin-polarised, light settings) on 4 vCPUs (AMD EPYC), summing to 5.2 min.", "r²SCAN single point, 16 runs (spin-polarised): from 22 s (16 atoms, 98 k-points, light settings) to 2.5 min (32 atoms, 4×4×4 k-mesh, light settings) on 16 vCPUs (AMD EPYC), summing to 12 min.", "r²SCAN relaxation (8 atoms, 168 k-points, spin-polarised, 6 steps): 34 s on 16 vCPUs (AMD EPYC).", "r²SCAN single point with band energies (16 atoms, 216 k-points, bands at 111 k-points, spin-polarised): 2.0 min on 16 vCPUs (AMD EPYC).", "r²SCAN single point with density of states (16 atoms, 50 k-points, 400-point k-mesh for the density of states, spin-polarised): 57 s on 16 vCPUs (AMD EPYC).", "r²SCAN+SOC single point with density of states (16 atoms, 50 k-points, 400-point k-mesh for the density of states): 2.7 min on 16 vCPUs (AMD EPYC).", "Together these used 5.2 vCPU-hours."]}}